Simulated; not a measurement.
{"formula": "RbTl(BH4)2", "space_group": "R-3m", "property": "effective masses", "method": {"name": "r²SCAN without spin–orbit coupling or phonons, as the bare bands' conductivity masses, averaged over each edge's carriers at 300 K", "program": "The DFT code and BoltzTraP2 26.3.1", "known_error": "Without spin–orbit coupling, masses in compounds of Tl, Pb, Bi, Po or At can be far off, and in our tests on two lead chalcogenides were about four times the measured ones or more."}, "notes": ["A carrier's mass is the harmonic mean over directions.", "The distance to the next band is the least at one k-point, among the states within 0.1 eV of the edge.", "Spin–orbit coupling on its heavy atoms can change the masses markedly.", "Coordinates of k are in the reciprocal axes of the conventional cell.", "The remaining notes are on the crystal's structure and ground state.", "The gap in r²SCAN is typically 20 to 30% too narrow, by our tests.", "With spin–orbit coupling a gap in r²SCAN is usually too narrow, so it needn't be nearer the real one than the gap without."], "values": {"electron_mass_mₑ": 1.1, "electron_masses_by_direction_mₑ": {"in the ab plane": 1.2, "along c": 1.0}, "electron_density_of_states_mass_mₑ": 3.3, "effective_density_of_conduction_states_at_300_K_per_cm3": 1.5e+20, "conduction_bottom_at": "zone-boundary point k = (0, 0.5, 1)", "distance_to_the_next_conduction_band_eV": 0.69, "hole_mass_mₑ": 1.3, "hole_masses_by_direction_mₑ": {"in the ab plane": 1.5, "along c": 1.1}, "hole_density_of_states_mass_mₑ": 1.2, "effective_density_of_valence_states_at_300_K_per_cm3": 3.4e+19, "valence_top_at": "zone-boundary point k = (0, 0, 1.5)", "distance_to_the_next_valence_band_eV": 0.8}, "structure": {"cell": {"a": 4.903, "c": 23.119}, "sites": [["Rb", "3a", 0, 0, 0], ["Tl", "3b", 0, 0, 0.5], ["B", "6c", 0, 0, 0.2492], ["H", "6c", 0, 0, 0.3023], ["H", "18h", 0.136, 0.864, 0.7687]], "relaxed_in": "r²SCAN", "starting_structure": "a calculated one, made by putting other elements into a structure from the Materials Project or the Crystallography Open Database and relaxing it with the learned potential PET-OMat"}, "ground_state": {"method": "r²SCAN", "program": "dft", "energy_above_hull_meV_per_atom": 6, "magnetic_order": "none"}, "run_times": {"this_property": ["r²SCAN single point with band energies (12 atoms, 64 k-points, bands at 48 k-points): 7 s on 4 vCPUs (Intel Xeon).", "r²SCAN single point with band energies, 4 runs (12 atoms, 64 k-points): from 4 s (bands at 255 k-points) to 7 s (bands at 320 k-points) on 16 vCPUs (Intel Xeon), summing to 22 s.", "BoltzTraP2, band interpolation and Boltzmann transport (12 atoms, 2 bands, 546 irreducible k-points): 6 s on 4 vCPUs (AMD EPYC).", "Together these used 6.7 vCPU-minutes."]}}